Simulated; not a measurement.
{"formula": "Hg2SO4", "space_group": "P2/c", "property": "relaxed structure and ground state", "method": {"name": "LAK", "program": "VASP 6.6.1", "in_general": "The crystal is relaxed with density functional theory in VASP, a plane-wave PAW code, using LAK, a meta-GGA functional, with spin. DFT starts from a learned potential's guess (PET-MAD or PET-OMat) where that lies near the starting structure, and from the starting structure too where the guess goes far. A few collinear magnetic orders are tried wherever a moment survives, and the relaxation keeps the starting symmetry unless such an order lowers it. All this is at 0 K, for perfectly ordered crystals, without zero-point energy, spin–orbit coupling, a Hubbard U or long-range dispersion forces. VASP gives the energies, forces and stresses, and our own optimiser moves the atoms and the cell, with the stress corrected for the finite cutoff."}, "values": {"volume_Å3_per_atom": 17.24, "density_g_per_cm3": 6.84, "formation_energy_eV_per_atom": -1.037, "band_gap_eV": 2.19, "least_direct_gap_eV": 2.94, "magnetic_order": "none"}, "structure": {"cell": {"a": 6.421, "b": 4.442, "c": 8.47, "beta": 92.21}, "sites": [["Hg", "4g", 0.3072, 0.0585, 0.0242], ["S", "2e", 0, 0.4373, 0.25], ["O", "4g", 0.0031, 0.2355, 0.1065], ["O", "4g", 0.1923, 0.386, 0.7595]], "relaxed_in": "LAK", "starting_structure": "a measured one from the Crystallography Open Database", "before_relaxation": {"space_group": "P2/c", "cell": {"a": 6.277, "b": 4.429, "c": 8.36, "beta": 91.7}, "sites": [["Hg", "4g", 0.3068, 0.0529, 0.0203], ["S", "2e", 0, 0.4326, 0.25], ["O", "4g", 0.0038, 0.228, 0.1058], ["O", "4g", 0.1943, 0.3901, 0.7586]]}}, "measured": ["Measured at 295 K: a = 6.277 Å, b = 4.429 Å, c = 8.360 Å and β = 91.70° (Weil, Acta Crystallographica E, 2014; COD 2239823). The relaxed volume is 3.9% larger. In the measured cell, the relaxed fractional coordinates put every atom within 0.05 Å of its measured place."], "notes_on_the_results": {"notes": ["Relaxed Hg₂SO₄: space group P2/c, 14 atoms in the primitive cell, 17.24 Å³ per atom, 6.84 g/cm³", "Neighbours: Hg has 3 O (1 at 2.24, 1 at 2.59 and 1 at 2.75 Å) and 1 Hg at 2.58 Å [HgO₃, with angles of 69, 75 and 82°; 1 more O at 2.92 Å]. S has 4 O (2 at 1.46 and 2 at 1.51 Å). O1 has 1 S at 1.51 Å and 2 Hg at 2.24 and 2.59 Å. O2 has 1 S at 1.46 Å and 1 Hg at 2.75 Å (S–O–Hg 122°).", "The strongest bonds, judged by their lengths, form chains, and the shortest contact between those is Hg–O at 2.59 Å.", "Formation energy: −1.037 eV per atom, from fcc Hg (space group Fm-3m, not its usual form), orthorhombic S₈ (space group Fddd) and O₂ molecules.", "Magnetism: no moments survive from a start with parallel spins.", "Band gap (LAK): 2.19 eV, indirect, from the zone-boundary point k = (0.5, 0.5, 0) to the zone-boundary point k = (0.5, 0, 0). The least direct gap is 2.94 eV, at a point near k = (0.5, 0.08, −0.01). Here k is in the reciprocal axes of the conventional cell."]}, "run_times": {"this_calculation": ["VASP, LAK single point (14 atoms, 24 k-points, spin-polarised, light settings): 3.9 min on 4 vCPUs (AMD EPYC).", "The learned potential PET-OMat, finite-difference Hessian to precondition DFT's relaxation, 2 runs (14 atoms): 10 to 11 s each on 4 vCPUs (AMD EPYC).", "VASP, LAK relaxation, 2 runs (14 atoms): 3.9 min (90 k-points, 3 steps) and 9.0 min (24 k-points, 5 steps) on 16 vCPUs (AMD EPYC).", "VASP, LAK single point with band energies (14 atoms, 48 k-points, bands at 172 k-points): 8.3 min on 16 vCPUs (AMD EPYC).", "Together these used 5.9 vCPU-hours."]}}